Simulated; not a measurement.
{"material": "Tl(0001) on CaCO₃(10−14) (calcite structure)", "family": "metal films on oxides and halides", "design": {"metal": "Tl(0001)", "substrate": "CaCO3(10-14)"}, "interface": "Tl(0001) on CaCO₃(10−14) (calcite structure)", "metal_structure": "hcp", "model": "A clean film on a clean face, at 0 K. It is strained to a common cell with at least six of its atoms to a layer, and never to a smaller one or a multiple of that, even where the two lattices match, so it usually meets the face at many different sites. The work of adhesion is the work to part them, or twice the metal's surface energy if that is less. The contact angle follows from it by the Young–Dupré equation.", "method": "r²SCAN+rVV10 with PAW at 450 eV, in the DFT code. The learned potential PET-MAD searched for the face's reconstruction and the film's placing, and DFT relaxed the lowest that it found, with the ceramic's lower half held and the film's outer layers rigid. There is no dipole correction. Each material's crystal and surface energy, and an insulator's band edges, were calculated once beforehand, and aren't among this design's timed runs.", "check_against_measurements": {"summary": "The work of adhesion was compared with published wetting, mostly read at second hand (Harding 1970, Ogino 1973, Li 1992, Gladkikh 2015, and others). Nearly all is of liquid drops, whose works were divided by 0.78, the median ratio of the liquids' measured tensions to the calculated surface energies. On 46 pairs, changes were 0.73 J/m² off, against 0.84 for predicting none, but changes of substrate alone were no better than predicting none, and Fe, Co and Ni on silica came out about 1 J/m² too low. So the least change is supported only for a change of metal. A single contact angle, fitted to all pairs, does better, at 0.60. Pairs that reacted in the laboratory were left out, though some are allowed here, such as Ti on MgO. The angle was not scored, and the height and the barrier are unchecked. Three pairs that were found later, on Y₂O₃ and BaTiO₃, were missed by 0.4 to 0.6 J/m², and leave those figures nearly as they are. Only 16 of the listed crystals were compared, so the rest are unchecked, as are films of Sb, Bi and compounds.", "properties": {"work of adhesion": {"bar": "missed, with an error in a change of 0.73 J/m² where at most 0.45 was allowed, and 73% of signs right where 80% were needed", "least_change_taken_as_resolved": "0.8 J/m²"}}, "failed": {"a work of adhesion's change between two substrates": "an error in a change of 0.68 J/m², against a bar of 0.45 and 0.60 for predicting no change"}}, "work_of_adhesion_J_per_m2": 0.34, "work_to_part_J_per_m2": 0.34, "work_to_part_before_sides_relax_J_per_m2": 0.34, "work_to_part_by_PET_MAD_J_per_m2": 0.23, "given_back_as_sides_relax_J_per_m2": {"film": 0.0, "ceramic": 0.01}, "contact_angle_degrees": 106, "metal_surface_energy_J_per_m2": 0.47, "ceramic_surface_energy_mean_of_both_faces_J_per_m2": 0.64, "first_layer_above_highest_ceramic_atom_angstrom": 2.83, "first_layer_to_nearest_ceramic_atom": {"Tl–O": {"least_angstrom": 2.9, "mean_angstrom": 3.31, "film_atoms": 11, "film_atoms_near_the_least": 4, "near_means_within_angstrom": 0.35}, "Tl–Ca": {"least_angstrom": 3.74, "mean_angstrom": 4.04, "film_atoms": 11, "film_atoms_near_the_least": 6, "near_means_within_angstrom": 0.35}, "Tl–C": {"least_angstrom": 3.61, "mean_angstrom": 3.98, "film_atoms": 11, "film_atoms_near_the_least": 5, "near_means_within_angstrom": 0.35}}, "in_the_top_angstrom_of_a_cell_of_the_bare_face": "4 O, 2 C and 2 Ca", "area_angstrom2": 120.4, "film_principal_strains": [0.0552, -0.016], "angle_as_laid_between_film_shortest_in_plane_bond_and_face_shortest_repeat_degrees": 24.7, "k_mesh": [3, 2, 1], "electron_barrier_with_HSE06_edges_eV": 3.14, "ceramic_HSE06_gap_on_its_mesh_eV": 7.19, "barrier_range_over_the_middle_atoms_eV": 0.24, "barrier_definition": "The bulk's HSE06 conduction edge, lined up on the electrostatic potential at the slab's middle atoms, less the slab's r²SCAN+rVV10 Fermi level. The range is the span of those atoms' line-ups. That span is between single sites of a thin, relaxed slab, and isn't the mean's error. In 173 test designs the innermost atoms alone moved the mean by at most about 0.25 eV.", "bulk_HSE06_and_r2SCAN_edges_seconds_on_16_CPUs": 52, "crystals": ["CaCO₃ is indexed in R-3c, with a = 4.994 Å, c = 16.799 Å, as DFT relaxed it. It started from the Crystallography Open Database's entry 9000965, which PET-MAD relaxed first."], "structure_relaxed_by_PET_MAD": {"cell_angstrom": [[-9.463, 0.0, 0.0], [-1.557, -12.725, 0.0], [0.0, 0.0, 29.548]], "elements": ["O", "O", "O", "O", "O", "O", "Ca", "Ca", "Ca", "C", "C", "C", "C", "C", "C", "O", "O", "O", "Ca", "Ca", "Ca", "O", "O", "O", "O", "O", "O", "O", "O", "O", "O", "O", "O", "O", "O", "O", "Ca", "Ca", "Ca", "C", "C", "C", "C", "C", "C", "O", "O", "O", "Ca", "Ca", "Ca", "O", "O", "O", "O", "O", "O", "O", "O", "O", "O", "O", "O", "O", "O", "O", "Ca", "Ca", "Ca", "C", "C", "C", "C", "C", "C", "O", "O", "O", "Ca", "Ca", "Ca", "O", "O", "O", "O", "O", "O", "O", "O", "O", "Tl", "Tl", "Tl", "Tl", "Tl", "Tl", "Tl", "Tl", "Tl", "Tl", "Tl", "Tl", "Tl", "Tl", "Tl", "Tl", "Tl", "Tl", "Tl", "Tl", "Tl", "Tl", "Tl", "Tl", "Tl", "Tl", "Tl", "Tl", "Tl", "Tl", "Tl", "Tl", "Tl", "Tl", "Tl", "Tl", "Tl", "Tl", "Tl", "Tl", "Tl", "Tl", "Tl", "Tl"], "positions_angstrom": [[-9.842, -8.112, 5.501], [-7.207, -12.354, 5.501], [-3.015, -3.87, 5.501], [-5.586, -7.35, 5.5], [-2.951, -11.592, 5.5], [-8.222, -3.108, 5.5], [-9.241, -11.637, 6.257], [-5.049, -3.153, 6.257], [-2.414, -7.395, 6.257], [-2.728, -10.549, 6.18], [-7.999, -2.065, 6.18], [-5.363, -6.307, 6.18], [-8.808, -8.376, 6.18], [-6.173, -12.618, 6.18], [-1.981, -4.134, 6.18], [-3.488, -9.5, 6.097], [-8.759, -1.017, 6.097], [-6.123, -5.259, 6.097], [-5.843, -9.492, 6.256], [-1.65, -1.008, 6.256], [-8.478, -5.25, 6.256], [-8.206, -9.523, 6.095], [-4.014, -1.039, 6.095], [-1.379, -5.281, 6.095], [-1.699, -10.497, 6.98], [-6.969, -2.014, 6.98], [-4.334, -6.256, 6.98], [-8.304, -7.477, 6.979], [-5.669, -11.718, 6.979], [-1.476, -3.235, 6.979], [-5.837, -8.748, 8.45], [-1.645, -0.264, 8.45], [-8.472, -4.506, 8.45], [-1.745, -7.721, 8.451], [-8.573, -11.963, 8.451], [-4.381, -3.479, 8.451], [-7.845, -7.813, 9.227], [-5.21, -12.055, 9.227], [-1.018, -3.572, 9.227], [-8.234, -10.995, 9.227], [-4.042, -2.511, 9.227], [-1.407, -6.753, 9.227], [-4.82, -8.874, 9.227], [-0.628, -0.39, 9.227], [-7.456, -4.632, 9.227], [-8.913, -9.902, 9.227], [-4.721, -1.419, 9.227], [-2.085, -5.661, 9.227], [-1.796, -9.934, 9.227], [-7.066, -1.451, 9.227], [-4.431, -5.692, 9.227], [-6.777, -5.724, 9.227], [-4.142, -9.966, 9.227], [-9.412, -1.483, 9.227], [-9.863, -6.879, 10.023], [-7.228, -11.128, 10.021], [-3.036, -2.645, 10.019], [-1.854, -12.155, 10.021], [-7.13, -3.673, 10.024], [-4.487, -7.911, 10.015], [-1.894, -9.386, 11.535], [-7.154, -0.946, 11.54], [-4.549, -5.266, 11.541], [-7.361, -8.163, 11.493], [-4.762, -12.403, 11.527], [-0.705, -3.841, 11.54], [-10.622, -12.471, 12.2], [-6.436, -4.007, 12.2], [-3.839, -8.222, 12.199], [-6.898, -7.288, 12.324], [-4.255, -11.51, 12.315], [-9.564, -3.024, 12.35], [-10.317, -9.327, 12.304], [-6.128, -0.874, 12.331], [-3.541, -5.142, 12.345], [-7.481, -6.136, 12.42], [-4.836, -10.359, 12.412], [-0.618, -1.849, 12.525], [-7.197, -10.394, 12.21], [-2.985, -1.933, 12.206], [-9.84, -6.088, 12.215], [-9.558, -10.371, 12.412], [-5.35, -1.904, 12.434], [-2.728, -6.136, 12.48], [-5.892, -7.576, 13.052], [-3.209, -11.782, 12.991], [-8.519, -3.401, 12.964], [-10.063, -8.262, 12.955], [-7.474, -12.542, 13.008], [-3.388, -4.059, 13.001], [-9.12, -12.074, 15.835], [-11.958, -14.394, 15.799], [-11.457, -17.858, 15.838], [-9.466, -8.624, 15.662], [-15.343, -13.242, 15.631], [-14.758, -16.713, 15.78], [-14.249, -20.137, 15.882], [-12.442, -10.91, 15.663], [-8.681, -15.554, 15.757], [-17.584, -19.043, 15.662], [-15.659, -9.776, 15.863], [-7.959, -10.526, 18.614], [-10.844, -12.822, 18.615], [-10.366, -16.293, 18.572], [-9.914, -19.771, 18.565], [-14.13, -11.689, 18.556], [-13.681, -15.127, 18.613], [-13.209, -18.595, 18.622], [-11.221, -9.359, 18.578], [-16.972, -13.971, 18.558], [-16.545, -17.456, 18.612], [-16.086, -20.926, 18.582], [-8.886, -12.275, 21.29], [-11.749, -14.588, 21.29], [-11.314, -18.059, 21.29], [-9.321, -8.804, 21.29], [-15.049, -13.432, 21.29], [-14.613, -16.902, 21.29], [-14.178, -20.373, 21.29], [-12.185, -11.118, 21.29], [-8.45, -15.745, 21.29], [-17.477, -19.216, 21.29], [-15.484, -9.961, 21.29], [-8.076, -10.347, 24.048], [-10.94, -12.66, 24.048], [-10.504, -16.131, 24.048], [-10.069, -19.602, 24.048], [-14.24, -11.504, 24.048], [-13.804, -14.974, 24.048], [-13.368, -18.445, 24.048], [-11.376, -9.19, 24.048], [-17.103, -13.817, 24.048], [-16.668, -17.288, 24.048], [-16.232, -20.758, 24.048]]}, "structure_relaxed_by_DFT": {"cell_angstrom": [[-9.463, 0.0, 0.0], [-1.557, -12.725, 0.0], [0.0, 0.0, 29.548]], "elements": ["O", "O", "O", "O", "O", "O", "Ca", "Ca", "Ca", "C", "C", "C", "C", "C", "C", "O", "O", "O", "Ca", "Ca", "Ca", "O", "O", "O", "O", "O", "O", "O", "O", "O", "O", "O", "O", "O", "O", "O", "Ca", "Ca", "Ca", "C", "C", "C", "C", "C", "C", "O", "O", "O", "Ca", "Ca", "Ca", "O", "O", "O", "O", "O", "O", "O", "O", "O", "O", "O", "O", "O", "O", "O", "Ca", "Ca", "Ca", "C", "C", "C", "C", "C", "C", "O", "O", "O", "Ca", "Ca", "Ca", "O", "O", "O", "O", "O", "O", "O", "O", "O", "Tl", "Tl", "Tl", "Tl", "Tl", "Tl", "Tl", "Tl", "Tl", "Tl", "Tl", "Tl", "Tl", "Tl", "Tl", "Tl", "Tl", "Tl", "Tl", "Tl", "Tl", "Tl", "Tl", "Tl", "Tl", "Tl", "Tl", "Tl", "Tl", "Tl", "Tl", "Tl", "Tl", "Tl", "Tl", "Tl", "Tl", "Tl", "Tl", "Tl", "Tl", "Tl", "Tl", "Tl"], "positions_angstrom": [[-9.842, -8.112, 5.501], [-7.207, -12.354, 5.501], [-3.015, -3.87, 5.501], [-5.586, -7.35, 5.5], [-2.951, -11.592, 5.5], [-8.222, -3.108, 5.5], [-9.241, -11.637, 6.257], [-5.049, -3.153, 6.257], [-2.414, -7.395, 6.257], [-2.728, -10.549, 6.18], [-7.999, -2.065, 6.18], [-5.363, -6.307, 6.18], [-8.808, -8.376, 6.18], [-6.173, -12.618, 6.18], [-1.981, -4.134, 6.18], [-3.488, -9.5, 6.097], [-8.759, -1.017, 6.097], [-6.123, -5.259, 6.097], [-5.843, -9.492, 6.256], [-1.65, -1.008, 6.256], [-8.478, -5.25, 6.256], [-8.206, -9.523, 6.095], [-4.014, -1.039, 6.095], [-1.379, -5.281, 6.095], [-1.699, -10.497, 6.98], [-6.969, -2.014, 6.98], [-4.334, -6.256, 6.98], [-8.304, -7.477, 6.979], [-5.669, -11.718, 6.979], [-1.476, -3.235, 6.979], [-5.837, -8.748, 8.45], [-1.645, -0.264, 8.45], [-8.472, -4.506, 8.45], [-1.745, -7.721, 8.451], [-8.573, -11.963, 8.451], [-4.381, -3.479, 8.451], [-7.845, -7.813, 9.227], [-5.21, -12.055, 9.227], [-1.018, -3.572, 9.227], [-8.234, -10.995, 9.227], [-4.042, -2.511, 9.227], [-1.407, -6.753, 9.227], [-4.82, -8.874, 9.227], [-0.628, -0.39, 9.227], [-7.456, -4.632, 9.227], [-8.913, -9.902, 9.227], [-4.721, -1.419, 9.227], [-2.085, -5.661, 9.227], [-1.796, -9.934, 9.227], [-7.066, -1.451, 9.227], [-4.431, -5.692, 9.227], [-6.777, -5.724, 9.227], [-4.142, -9.966, 9.227], [-9.412, -1.483, 9.227], [-9.857, -6.878, 10.013], [-7.223, -11.124, 10.013], [-3.031, -2.64, 10.012], [-1.85, -12.152, 10.012], [-7.125, -3.67, 10.016], [-4.486, -7.911, 10.013], [-1.895, -9.369, 11.491], [-7.169, -0.904, 11.487], [-4.554, -5.184, 11.484], [-7.373, -8.174, 11.468], [-4.756, -12.405, 11.482], [-0.625, -3.897, 11.484], [-10.626, -12.484, 12.23], [-6.444, -4.009, 12.235], [-3.822, -8.245, 12.235], [-6.895, -7.273, 12.272], [-4.252, -11.499, 12.265], [-9.546, -3.022, 12.281], [-10.319, -9.328, 12.269], [-6.13, -0.86, 12.269], [-3.524, -5.113, 12.273], [-7.491, -6.125, 12.346], [-4.849, -10.353, 12.35], [-0.652, -1.862, 12.398], [-7.208, -10.385, 12.244], [-3.019, -1.899, 12.233], [-9.853, -6.109, 12.241], [-9.566, -10.378, 12.356], [-5.369, -1.906, 12.342], [-2.743, -6.14, 12.367], [-5.878, -7.538, 12.988], [-3.21, -11.755, 12.941], [-8.507, -3.327, 12.942], [-10.073, -8.28, 12.943], [-7.451, -12.543, 12.955], [-3.323, -4.055, 12.95], [-8.939, -12.174, 15.854], [-11.81, -14.494, 15.827], [-11.368, -17.954, 15.874], [-9.367, -8.718, 15.742], [-15.169, -13.331, 15.752], [-14.661, -16.828, 15.836], [-14.182, -20.261, 15.87], [-12.268, -11.028, 15.776], [-8.55, -15.651, 15.828], [-17.499, -19.148, 15.758], [-15.512, -9.86, 15.875], [-7.953, -10.438, 18.48], [-10.822, -12.745, 18.478], [-10.373, -16.242, 18.479], [-9.921, -19.693, 18.448], [-14.114, -11.63, 18.451], [-13.679, -15.043, 18.462], [-13.23, -18.552, 18.491], [-11.221, -9.292, 18.455], [-16.959, -13.929, 18.456], [-16.55, -17.384, 18.471], [-16.088, -20.866, 18.473], [-8.95, -12.263, 21.0], [-11.814, -14.576, 21.0], [-11.378, -18.047, 21.0], [-9.386, -8.792, 21.0], [-15.114, -13.42, 21.0], [-14.678, -16.89, 21.0], [-14.242, -20.361, 21.0], [-12.25, -11.106, 21.0], [-8.514, -15.733, 21.0], [-17.542, -19.204, 21.0], [-15.549, -9.949, 21.0], [-8.141, -10.335, 23.758], [-11.005, -12.648, 23.758], [-10.569, -16.119, 23.758], [-10.133, -19.589, 23.758], [-14.304, -11.492, 23.758], [-13.868, -14.962, 23.758], [-13.433, -18.433, 23.758], [-11.44, -9.178, 23.758], [-17.168, -13.805, 23.758], [-16.732, -17.276, 23.758], [-16.297, -20.746, 23.758]]}, "run_times": ["search of a film's placings with PET-MAD (134 atoms): 119 s on 16 vCPUs (AMD EPYC).", "r²SCAN+rVV10 relaxation of a slab, 5 runs (44 to 134 atoms): 60 to 242 s each on 16 vCPUs (AMD EPYC, Intel Xeon).", "r²SCAN+rVV10 levels of a slab (134 atoms): 108 s on 16 vCPUs (Intel Xeon)."]}